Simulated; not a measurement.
{"formula": "CaSc2Co9", "space_group": "R-3m", "property": "magnetocrystalline anisotropy and orbital moments", "method": {"name": "r²SCAN with spin–orbit coupling, in the projected form, by second variation, summed by tetrahedra, without the spins' canting", "program": "dft", "known_error": "On 20 ferromagnetic metals in our tests, given their measured structures and orders, it had the measured easy direction for 16 and the anisotropy constant within a factor of two for 10, but another order can reverse its sign. r²SCAN has no unique form for spins that can tilt. On 60 random magnets with small cells, in the DFT code but with smearing, older PAW data and coarser k-meshes, the spin–orbit part in its multicollinear form, which we trust less, differed from the projected form's by a median of 21%, and had the other sign for 6."}, "notes": ["The anisotropy field is 2K/M, the magnetic hardness is √(K/μ₀M²), and the bound on the energy product is for a coercivity as large as that field.", "The anisotropy is for 0 K, and includes the dipolar energy. We haven't tested the orbital moments against measurements.", "An element's sites are numbered as they come in the structure.", "The remaining notes are on the crystal's structure and ground state.", "r²SCAN puts the magnetic metals Cr, Fe and Co too low in energy beside many of their compounds, so one that has been made can seem unstable, most of all where that element is among its competing phases.", "r²SCAN can give a metal moments that are too large, or that the real one lacks, and can choose the wrong order."], "structure": {"cell": {"a": 4.956, "c": 23.255}, "sites": [["Ca", "3a", 0, 0, 0], ["Sc", "6c", 0, 0, 0.1425], ["Co", "3b", 0, 0, 0.5], ["Co", "6c", 0, 0, 0.3334], ["Co", "18h", 0.1655, 0.8345, 0.2491]], "relaxed_in": "r²SCAN", "starting_structure": "a calculated one from the Alexandria database"}, "values": {"anisotropy_constant_MJ_per_m3": 3.25, "anisotropy_energy_meV_per_magnetic_atom": 0.37, "easy_axis": "c", "direction_is_clear_of_the_k_point_error": true, "anisotropy_field_T": 8.8, "magnetic_hardness_parameter": 2.18, "bound_on_the_energy_product_kJ_per_m3": 171, "spin_magnetisation_T": 0.93, "orbital_moments_μB": {"spins along c": {"Ca": -0.007, "Sc": -0.021, "Co1": 0.082, "Co2": 0.122, "Co3": 0.097}, "spins along a": {"Ca": -0.003, "Sc": -0.013, "Co1": 0.069, "Co2": 0.081, "Co3": 0.085}}}, "ground_state": {"method": "r²SCAN", "program": "dft", "energy_above_hull_meV_per_atom": 34, "magnetic_order": "ferromagnetic"}, "notes_on_the_results": {"notes": ["Spin–orbit coupling is added to the collinear state by second variation. In r²SCAN the spin moments within atomic spheres are Ca −0.13, Sc −0.44, Co1 1.84, Co2 1.96, Co3 1.74 μB. The magnetic atoms are taken to be those of Co1, Co2 and Co3.", "The easy axis is c. Spins at right angles to it, along a, cost 0.371 meV per magnetic atom more, so K = 3.25 MJ/m³, to within about 0.16 from the k-points and how they are summed.", "In meV per magnetic atom, the energy along a less that along c is made of +0.325 from spin–orbit coupling in second variation with smearing, +0.038 from removing the smearing and +0.009 from the dipolar fields between the atoms (without a sample's shape). Half the change in each element's spin–orbit energy is Ca +0.001, Sc +0.005, Co +0.314. That splits what two elements cause together equally between them, and would add up to the first part if second order were exact.", "Orbital moments are means over a site's atoms, projected on orthogonalised (Löwdin) atomic orbitals, in second variation, and positive where parallel to the atom's spin.", "The dipolar part is summed over the spin density of the run without spin–orbit coupling. It leaves out each atom's field on itself, taking an atom to be all the points that lie nearest to it. With touching spheres as the atoms, it would be +0.010 meV per magnetic atom, in place of +0.009.", "In its projected form, r²SCAN sees the spin density only along the direction that is being tested, so a tilt of the spins away from that direction has no exchange field. Symmetry lets the spins cant when they lie along some of these directions. The projected form leaves out the energy of that canting, which can exceed the whole anisotropy, and reverse its sign.", "The finest k-mesh has 2,048 points. The directions' energies are summed on it by tetrahedra, which have no smearing but converge more slowly with the k-mesh. The density, the spin and orbital moments and the elements' shares have a Gaussian smearing of 0.1 eV. The PAW data and the cutoff, of 561 eV, are the defaults of the DFT code."]}, "run_times": {"this_property": ["r²SCAN single point (12 atoms, 256 k-points, spin-polarised): 76 s on 4 vCPUs (Intel Xeon).", "NumPy and SciPy, dipolar sum over the spin density: 14 s on 4 vCPUs (Intel Xeon).", "r²SCAN single point with force-theorem magnetic anisotropy, continued from the converged state (12 atoms, 256 k-points, 2,048-point k-mesh for the non-self-consistent bands, spin-polarised): 11 min on 4 vCPUs (Intel Xeon).", "Together these used 51 vCPU-minutes."]}}